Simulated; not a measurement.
{"formula": "C2H10MgN8O4", "space_group": "P2_1/c", "property": "Bader charges", "method": {"name": "r²SCAN+rVV10, with Bader's analysis of the density", "program": "our DFT code", "known_error": "In our tests on over 100 crystals, our DFT code's and VASP's mean charges of an element differed by 0.01 e in the median, and by about 0.3 e at most, in perchlorates, where our DFT code's match a calculation with all the electrons."}, "notes": ["Sites are numbered by element in the order of the structure's list, and are given only where an element's atoms differ by 0.05 e or more.", "A Bader charge is not an oxidation state: in a salt it's usually smaller, and in an alloy it also counts how the atoms share the space.", "Our own script averages the atoms' charges, and gives any maximum of the density on a bond between two like atoms of a non-metal or metalloid to those atoms.", "The remaining notes are on the crystal's structure and ground state.", "In a crystal of molecules, the gap in r²SCAN+rVV10 was typically 35 to 45% narrower than by G₀W₀ in our tests."], "values": {"mean_charges_e": {"Mg": 1.77, "C": 1.06, "O": -1.32, "N": -0.5, "H": 0.53}, "charges_of_unlike_sites_e": {"N1": -0.84, "N2": -0.8, "N3": -0.16, "N4": -0.18, "H1": 0.15, "H2": 0.62, "H3": 0.62, "H4": 0.64, "H5": 0.64}, "mean_basin_volumes_Å3": {"Mg": 4.7, "C": 8.3, "O": 17.8, "N": 12.7, "H": 2.6}}, "structure": {"cell": {"a": 5.677, "b": 11.589, "c": 6.739, "beta": 96.77}, "sites": [["Mg", "2a", 0, 0, 0], ["C", "4e", 0.0774, 0.2214, 0.4842], ["O", "4e", 0.2259, 0.5447, 0.7494], ["O", "4e", 0.2303, 0.5486, 0.3023], ["N", "4e", 0.1632, 0.1728, 0.0186], ["N", "4e", 0.2452, 0.1421, 0.5297], ["N", "4e", 0.392, 0.1879, 0.0882], ["N", "4e", 0.4405, 0.2025, 0.5947], ["H", "4e", 0.1028, 0.7015, 0.0746], ["H", "4e", 0.2401, 0.013, 0.3565], ["H", "4e", 0.2519, 0.0117, 0.705], ["H", "4e", 0.3299, 0.6098, 0.796], ["H", "4e", 0.3841, 0.5881, 0.3403]], "relaxed_in": "r²SCAN+rVV10", "starting_structure": "a measured one from the Crystallography Open Database"}, "ground_state": {"method": "r²SCAN+rVV10", "program": "our DFT code", "energy_above_hull_meV_per_atom": 183, "magnetic_order": "none"}, "run_times": {"this_property": ["Our DFT code, r²SCAN+rVV10 single point with Bader charges (50 atoms, 84 k-points): 28 s on 16 vCPUs (Intel Xeon)."]}}